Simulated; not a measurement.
{"formula": "SrAg2SnSe2S2", "space_group": "C2", "property": "Seebeck coefficient against doping and temperature", "of": {"carriers": "electrons"}, "method": {"name": "Boltzmann equation at a constant relaxation time, on r²SCAN's bands with spin–orbit coupling and without rVV10", "program": "The DFT code and BoltzTraP2 26.3.1", "known_error": "In our tests on 18 doped crystals with gaps under 1 eV in r²SCAN, it missed 76 measured coefficients by 24 μV/K in the median, and nine in ten by under 100."}, "notes": ["BoltzTraP2 interpolated the bands from 218 k-points that symmetry leaves distinct, and misses further points near the edges by about 1 meV.", "The undoped values hang on the gap, and the coefficient above all on the assumption that electrons and holes have the same relaxation time. At 300 K they hold only for a perfect crystal, since a real one's defects can outnumber so few carriers.", "Each mass is that of one parabolic band with as many electrons and the same conductivity or Seebeck coefficient. Those are of the electrons alone, and count the undoped crystal's own among them.", "The values without an axis are for grains of all orientations side by side. In so low a symmetry the axes are the conductivity's principal ones, which are found anew at each doping and temperature.", "While one sign of carrier conducts, the coefficient depends on how the relaxation time changes with energy, and not on its length. The second set of values has scattering in proportion to the density of states, which in doped crystals missed measurements by more, nearly always falling short, and sometimes had the wrong sign.", "Doping only moves the Fermi level in the static crystal's bands, which is crude at 10²¹ per cm³. Phonon drag and polarons are left out, and whether the crystal can be so doped or so heated isn't calculated.", "The remaining notes are on the crystal's structure and ground state.", "r²SCAN+rVV10 puts Cu's and Ag's filled d levels too high, so such a compound's gap is typically 0.6 to 1.1 eV too narrow, and can close."], "caution": "Some of these results are doubtful; see the notes after them.", "structure": {"cell": {"a": 10.641, "b": 7.027, "c": 7.218, "beta": 132.26}, "sites": [["Ag", "4c", 0.1878, 0, 0.6705], ["Sr", "2a", 0, -0.0101, 0], ["Sn", "2b", 0, 0.5036, 0.5], ["Se", "4c", 0.1782, 0.2902, 0.8809], ["S", "4c", 0.1791, 0.6978, 0.485]], "relaxed_in": "r²SCAN+rVV10", "starting_structure": "a calculated one from the Open Quantum Materials Database"}, "values": {"net_doping_per_cm3": [1e+18, 1e+19, 1e+20, 1e+21], "seebeck_coefficient_microvolt_per_K": {"300 K": [-338, -156, -43, null], "600 K": [-307, -237, -88, -66], "900 K": [-66, -243, -139, -77]}, "seebeck_coefficient_with_scattering_by_density_of_states_microvolt_per_K": {"300 K": [-285, -112, -15, null], "600 K": [-300, -182, -34, 90], "900 K": [-127, -199, -64, 68]}, "seebeck_coefficient_by_axis_microvolt_per_K": {"best conducting": {"300 K": [-339, -158, -45, null], "600 K": [-327, -240, -89, -56], "900 K": [-108, -254, -140, -69]}, "second": {"300 K": [-336, -154, -39, null], "600 K": [-252, -231, -80, -79], "900 K": [35, -207, -133, -90]}, "third": {"300 K": [-338, -156, -45, null], "600 K": [-344, -240, -92, -69], "900 K": [-152, -268, -146, -78]}}, "conductivity_over_relaxation_time_1e18_per_ohm_m_s": {"300 K": [0.096, 0.93, 7.7, null], "600 K": [0.12, 0.86, 7.1, 25], "900 K": [0.42, 0.82, 5.7, 22]}, "conductivity_over_relaxation_time_by_axis_1e18_per_ohm_m_s": {"best conducting": {"300 K": [0.14, 1.4, 12, null], "600 K": [0.17, 1.3, 11, 38], "900 K": [0.59, 1.2, 8.8, 32]}, "second": {"300 K": [0.086, 0.83, 6.4, null], "600 K": [0.11, 0.75, 5.8, 22], "900 K": [0.44, 0.72, 4.7, 19]}, "third": {"300 K": [0.06, 0.58, 4.9, null], "600 K": [0.07, 0.54, 4.6, 16], "900 K": [0.24, 0.52, 3.8, 14]}}, "undoped_seebeck_coefficient_microvolt_per_K": {"300 K": -100, "600 K": -49, "900 K": -14}, "undoped_seebeck_coefficient_with_scattering_by_density_of_states_microvolt_per_K": {"300 K": -293, "600 K": -158, "900 K": -93}, "undoped_seebeck_coefficient_by_axis_microvolt_per_K": {"best conducting": {"300 K": -171, "600 K": -99, "900 K": -58}, "second": {"300 K": 67, "600 K": 67, "900 K": 87}, "third": {"300 K": -261, "600 K": -153, "900 K": -106}}, "undoped_conductivity_over_relaxation_time_1e18_per_ohm_m_s": {"300 K": 0.00075, "600 K": 0.072, "900 K": 0.41}, "undoped_conductivity_over_relaxation_time_by_axis_1e18_per_ohm_m_s": {"best conducting": {"300 K": 0.001, "600 K": 0.099, "900 K": 0.57}, "second": {"300 K": 0.00082, "600 K": 0.078, "900 K": 0.45}, "third": {"300 K": 0.0004, "600 K": 0.039, "900 K": 0.22}}, "undoped_carriers_of_each_sign_per_cm3": {"300 K": 4500000000000000.0, "600 K": 4.7e+17, "900 K": 3.1e+18}, "fermi_level_above_the_conduction_band_bottom_eV": {"300 K": [-0.03, 0.04, 0.23, null], "600 K": [-0.12, 0.0, 0.21, 0.49], "900 K": [-0.15, -0.06, 0.16, 0.45]}, "conductivity_mass_in_electron_masses": {"300 K": [0.29, 0.3, 0.37, null], "600 K": [0.32, 0.33, 0.4, 1.1], "900 K": [0.39, 0.39, 0.49, 1.3]}, "seebeck_mass_in_electron_masses": {"300 K": [0.3, 0.3, 0.31, null], "600 K": [0.31, 0.31, 0.33, 1.1], "900 K": [0.34, 0.35, 0.4, 0.89]}, "highest_power_factor_over_relaxation_time_1e10_W_per_m_K2_s": {"300 K": 4.8, "600 K": 11, "900 K": 13}, "doping_at_that_power_factor_per_cm3": {"300 K": 7e+20, "600 K": 1e+21, "900 K": 8e+20}, "seebeck_coefficient_at_that_power_factor_microvolt_per_K": {"300 K": -45, "600 K": -66, "900 K": -82}, "with_a_coefficient_of_at_least_100_microvolt_per_K": {"highest_power_factor_over_relaxation_time_1e10_W_per_m_K2_s": {"300 K": 2.3, "600 K": 6.1, "900 K": 12}, "doping_at_that_power_factor_per_cm3": {"300 K": 1e+19, "600 K": 4e+19, "900 K": 3e+20}, "seebeck_coefficient_at_that_power_factor_microvolt_per_K": {"300 K": -136, "600 K": -141, "900 K": -101}}, "gap_of_these_bands_eV": 0.37}, "ground_state": {"method": "r²SCAN+rVV10", "program": "dft", "energy_above_hull_meV_per_atom": 25, "magnetic_order": "none"}, "notes_on_the_results": {"notes": ["The undoped crystal's own electrons and holes change the coefficient by 10 μV/K or more up to 10¹⁸ per cm³ at 600 K and up to 10¹⁹ at 900 K, and the second set's often at heavier doping and lower temperature too. Those values hang on the gap, and on giving electrons and holes the same relaxation time. r²SCAN usually makes a gap too narrow. HSE06 gives these bands a gap of 0.83 eV.", "The bands have a gap of 0.37 eV, against a gap of 0.37 eV without spin–orbit coupling.", "Within 0.3 eV of their bottom, the conduction bands have minima at Γ (one valley).", "A null Seebeck coefficient at one doping is where the Fermi level would lie over 0.5 eV beyond the gap, which wasn't calculated.", "The highest power factor is sought among the dopings of 10¹⁷ to 10²¹ per cm³ that give the coefficient the carriers' own sign, and leave the Fermi level within 0.5 eV of the gap. At 300 and 600 K it is still rising at one of those limits. At 300, 600 and 900 K its coefficient is under 100 μV/K in size, so the carriers' own conduction of heat would leave a poor thermoelectric."]}, "run_times": {"this_property": ["r²SCAN single point, 2 runs (8 atoms): 14 s (60 k-points) and 22 s (192 k-points) on 4 vCPUs (AMD EPYC).", "r²SCAN single point with band energies (8 atoms, 108 k-points, bands at 164 k-points): 20 s on 16 vCPUs (AMD EPYC).", "r²SCAN single point with band energies (8 atoms, 108 k-points, bands at 10 k-points): 20 s on 4 vCPUs (AMD EPYC).", "r²SCAN+SOC single point with band energies, 4 runs (8 atoms, 100 k-points): from 14 s (bands at 5 k-points) to 32 s (bands at 57 k-points) on 16 vCPUs, summing to 1.7 min.", "BoltzTraP2, band interpolation and Boltzmann transport (8 atoms, 6 bands, 218 irreducible k-points): 11 s on 4 vCPUs (Intel Xeon).", "BoltzTraP2, band interpolation and search for valleys (8 atoms, 6 bands, 218 irreducible k-points): 9 s on 4 vCPUs (Intel Xeon).", "Together these used 37 vCPU-minutes."]}}